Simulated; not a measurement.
{"formula": "Na2TlGdI6", "space_group": "C2", "property": "Bader charges", "method": {"name": "r²SCAN+rVV10, with Bader's analysis of the density", "program": "our DFT code", "known_error": "In our tests on over 100 crystals, our DFT code's and VASP's mean charges of an element differed by 0.01 e in the median, and by about 0.3 e at most, in perchlorates, where our DFT code's match a calculation with all the electrons."}, "notes": ["A Bader charge is not an oxidation state: in a salt it's usually smaller, and in an alloy it also counts how the atoms share the space.", "Our own script averages the atoms' charges, and gives any maximum of the density on a bond between two like atoms of a non-metal or metalloid to those atoms.", "The values leave out spin–orbit coupling.", "The remaining notes are on the crystal's structure and ground state.", "Without spin–orbit coupling, the gap in r²SCAN+rVV10 of a halide of Tl or Pb is typically about 10% too narrow.", "With spin–orbit coupling a gap in r²SCAN+rVV10 is usually too narrow, so it needn't be nearer the real one than the gap without.", "r²SCAN+rVV10 can choose the wrong magnetic order, or give one to a crystal that really has none."], "caution": "The crystal's structure or ground state is in some doubt; see the notes after the results.", "structure": {"cell": {"a": 7.771, "b": 13.581, "c": 8.348, "beta": 109.13}, "sites": [["Na", "2a", 0, 0, 0], ["Na", "2a", 0, 0.3379, 0], ["Tl", "2b", 0, 0.8397, 0.5], ["Gd", "2a", 0, 0.6711, 0], ["I", "4c", 0.2447, 0.829, 0.2256], ["I", "4c", 0.2373, 0.5122, 0.2253], ["I", "4c", 0.2444, 0.6672, 0.776]], "relaxed_in": "r²SCAN+rVV10", "starting_structure": "a calculated one, made by putting other elements into a structure from the Materials Project or the Crystallography Open Database and relaxing it with the learned potential PET-OMat"}, "values": {"mean_charges_e": {"Na": 0.86, "Tl": 0.62, "Gd": 1.89, "I": -0.71}, "mean_basin_volumes_Å3": {"Na": 10.1, "Tl": 33.1, "Gd": 18.3, "I": 54.2}}, "ground_state": {"method": "r²SCAN+rVV10", "program": "our DFT code", "energy_above_hull_meV_per_atom": 19, "magnetic_order": "ferromagnetic", "kind_of_order_is_decided_in_this_method": false}, "notes_on_the_results": {"notes": ["The basins leave out 5% of the cell, where the density is under 0.001 electrons per bohr³.", "The remaining notes are on the crystal's structure and ground state.", "The magnetic order is undecided, since the lowest states are too close to rank with confidence. The spins lie 7.8 Å or more apart and hardly couple, so they would be paramagnetic at all but the lowest temperatures."]}, "run_times": {"this_property": ["Our DFT code, r²SCAN+rVV10 single point with Bader charges (10 atoms, 100 k-points, spin-polarised): 94 s on 16 vCPUs (Intel Xeon)."]}}